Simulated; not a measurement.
{"formula": "BaPtGeSi2", "space_group": "I4mm", "property": "relaxed structure and formation energy", "method": {"name": "r²SCAN", "program": "dft", "known_error": "On alloys and other crystals with few anions or none in our tests, it missed measured formation enthalpies by 0.05 eV per atom and volumes by 1.5% on average. Its competing phases and elements may have used one too. Put on one zero, their energies agreed within 0.13 meV per atom in nine of ten, but about one magnetic run in fifty ended in another state."}, "notes": ["A learned potential took the relaxation's first steps, and DFT finished it. No distortion of lower symmetry was looked for, except any that an order of spins or orbitals brings, so the crystal may be unstable against one.", "The values with spin–orbit coupling rest on a further run, with no atom moved. All the others leave it out.", "The hull is built from a list of measured and predicted phases of these elements, in the same method. Most of those were relaxed by a learned potential and then loosely by DFT, which in a few left the potential's cell as it was.", "In our tests the cohesive energies of 22 transition metals missed by 0.4 eV per atom on average, and a compound carries its elements' errors in proportion.", "The states at the Fermi level are averaged over about 0.1 eV.", "The formation energy is relative to bcc Ba, fcc Pt, diamond Ge and diamond Si.", "Our list of phases has no other structure of this formula, so none was compared."], "structure": {"cell": {"a": 4.462, "c": 10.275}, "sites": [["Ba", "2a", 0, 0, 0], ["Pt", "2a", 0, 0, 0.3436], ["Ge", "2a", 0, 0, 0.6052], ["Si", "4b", 0, 0.5, 0.246]], "relaxed_in": "r²SCAN", "before_relaxation": {"source": "a calculated one from the Open Quantum Materials Database", "space_group": "I4mm", "cell": {"a": 4.491, "c": 10.326}, "sites": [["Ba", "2a", 0, 0, 0], ["Pt", "2a", 0, 0, 0.3446], ["Ge", "2a", 0, 0, 0.6053], ["Si", "4b", 0, 0.5, 0.2466]]}}, "values": {"formation_energy_eV_per_atom": -0.658, "energy_above_hull_meV_per_atom": 49, "cohesive_energy_eV_per_atom": 4.85, "band_gap_eV": 0.0, "states_at_fermi_level_per_eV_per_atom": 0.32, "unenhanced_sommerfeld_coefficient_mJ_per_K2_per_mol_of_atoms": 0.76, "density_g_per_cm3": 7.49, "volume_Å3_per_atom": 20.46, "magnetic_order": "none", "formation_energy_with_spin_orbit_eV_per_atom": -0.653, "band_gap_with_spin_orbit_eV": 0.0, "states_at_fermi_level_with_spin_orbit_per_eV_per_atom": 0.31, "dimensions_of_bonding": 3, "is_polar": true, "nearest_neighbours_Å": {"Pt–Si": 2.45, "Ge–Si": 2.66, "Ba–Ge": 3.33}, "neighbours": {"Ba": "4 Ge at 3.33 Å, 8 Si (4 at 3.37 and 4 at 3.43 Å) and 5 Pt (1 at 3.53 and 4 at 3.54 Å)", "Pt": "4 Si at 2.45 Å, 1 Ge at 2.69 Å and 5 Ba (1 at 3.53 and 4 at 3.54 Å)", "Ge": "4 Si at 2.66 Å, 1 Pt at 2.69 Å and 4 Ba at 3.33 Å", "Si": "2 Pt at 2.45 Å, 2 Ge at 2.66 Å, 4 Si at 3.16 Å and 4 Ba (2 at 3.37 and 2 at 3.43 Å)"}, "lowest_mixture_of_other_formulas": [{"formula": "BaPt2Si2", "space_group": "C2/c", "share_of_atoms": 0.5, "formation_energy_eV_per_atom": -1.036, "structure_is_by_analogy": true}, {"formula": "BaGe2", "space_group": "Pnma", "share_of_atoms": 0.3, "formation_energy_eV_per_atom": -0.631, "structure_is_from": "the Materials Project"}, {"formula": "Si", "share_of_atoms": 0.2}], "energy_above_that_mixture_meV_per_atom": 49}, "notes_on_the_results": {"notes": ["No moments survive from a start with parallel spins."]}, "run_times": {"relaxation_and_ground_state": ["The learned potential PET-MAD, first guess at the structure, which DFT may not use (5 atoms): 11 s on 4 vCPUs (AMD EPYC).", "r²SCAN single point, 4 runs (5 atoms): from 8 s (75 k-points, spin-polarised) to 17 s (864 k-points) on 4 vCPUs (AMD EPYC), summing to 45 s.", "r²SCAN relaxation (5 atoms, 400 k-points, 5 steps): 19 s on 4 vCPUs (AMD EPYC).", "r²SCAN single point with band energies (5 atoms, 512 k-points, bands at 199 k-points): 27 s on 4 vCPUs (AMD EPYC).", "r²SCAN single point with density of states (5 atoms, 243 k-points, 1,944-point k-mesh for the density of states): 15 s on 4 vCPUs (AMD EPYC).", "r²SCAN+SOC single point with density of states (5 atoms, 243 k-points, 1,944-point k-mesh for the density of states): 13 s on 16 vCPUs (AMD EPYC).", "Together these used 11 vCPU-minutes."]}}